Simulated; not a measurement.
{"title": "A matched pair for the selective deposition of Ru: Ru(chd)(CO)₃, with aniline as the inhibitor, on TiN(100) and on Si₃N₄", "precursor": "Ru(chd)(CO)₃ [tricarbonyl(1,3-cyclohexadiene)ruthenium]", "inhibitor": "aniline", "co-reactant": "H₂ [hydrogen]", "series": ["Selective deposition: each precursor, after aniline, on two surfaces. The first is bare TiN(100), and the second is amorphous Si₃N₄ with 4.3 NH₂ and 4.3 NH per nm²", "Selective deposition: Ru(chd)(CO)₃ [tricarbonyl(1,3-cyclohexadiene)ruthenium], after each inhibitor, on two surfaces. The first is bare TiN(100), and the second is amorphous Si₃N₄ with 4.3 NH₂ and 4.3 NH per nm²"], "method": "Plane-wave PAW DFT, on periodic slabs. Learned potentials quenched any glass and proposed the poses and paths, and r²SCAN+rVV10 refined the lowest, so it gives the structures, bond lengths and charges. The other functionals' energies are single points on those structures, with hybrids only where the slab has a gap. A lower pose or path may exist, and only a few sorts of first reaction were searched. On a layer those were up to three sorts at what is left of the surface, and one attack on the inhibitor.", "known_errors": "Such calculations failed our test of whether they predict a measured selectivity. A kinetic rule, which we fixed beforehand, turned their energies into a call of growth on one surface, on the other, or with no selectivity. It was right for 22 of 50 published cases (44%), where always saying “no selectivity” is right for 25. Of the 25 selective cases it got 6 and had 3 backwards, and it called 9 of the other 25 selective. Where all the functionals agreed it was right for 19 of 38. On 24 further cases it got 11, as does that same guess. This tests the slabs, the energies and that rule together, and says nothing of any one energy's accuracy. The simpler comparisons of rates that are given here weren't tested themselves, and neither they nor the methods' agreement should be read as a forecast of whether or where a film grows. Each surface is one small, ideal patch, which is taken to stay as it is. A rate is that of the most reactive site that was found, however scarce, so a face with few such sites can seem as reactive as one with many. Steps, grain boundaries, dirt, later reactions, the precursor's decomposition in the gas and the growth of nuclei are left out, so a ratio of first steps' rates isn't a film's selectivity. This method's transition states missed our check against measurements: r²SCAN+rVV10 put 18 of 19, mostly of small molecules on silicon and metals, lower against the gas than experiments do, and was off by 0.38 eV on average (76% of their mean size, or 3.7 decades in a rate at 250 °C), and rev-vdW-DF2 by 0.30 eV (59%). A second check judged r²SCAN+rVV10's mean errors by pass marks that we fixed beforehand. Its measurements are mostly of small molecules, and its desorptions mostly of weakly bound ones, near 200 K. The 55 free-energy barriers to desorption from metals were 22% off, mostly too high, which passes, but is no better than guessing one value for all (rev-vdW-DF2 was 30% off, mostly too low, and misses). Without Au and Ag r²SCAN+rVV10's error is 32%, which would miss. The 31 on bare oxides and graphite were 18% off, which passes (rev-vdW-DF2 was 29% off, and misses). The 20 prefactors of desorption were 1.5 decades off, mostly too high, which only just passes, but is no better than guessing one value for all. The 16 free-energy barriers to a first reaction on metals were 26% off, mostly too low, which misses (rev-vdW-DF2 was 26% off, mostly too low, and misses). The 14 free-energy barriers to a layer's decomposition on metals were 51% off, mostly too high, which misses, and is no better than guessing one value for all (rev-vdW-DF2 was 50% off, and misses). The worst was four times too high, in a perfect layer that left its fragments no free site, and 3 more layers gave no value. The 10 chances that a precursor reacts at a collision were 4.2 decades off, too high in 8, which misses, and is no better than guessing one value for all (rev-vdW-DF2 was 4.0 decades off, too high in 8, and misses). About half of those references are our estimates from the dose that saturates a face, whereas the calculation is for its best site. The 12 chances that H₂ or CH₄ reacts at a collision with a metal were 1.6 decades off, too high in 12, which passes (rev-vdW-DF2 was 1.0 decades off, too high in 10, and passes). The 43 full layers' densities were 27% off, which misses. On metals the outcome was right for 42 of 43 molecules that react on heating, and 18 of 27 that leave whole, which misses. Another 5 of its slowest cases hadn't ended. No rate was checked for a precursor of Mo, Ru or Hf, on a native oxide, or for any precursor on a layer. The Si₃N₄ slab isn't in its lowest form. The values here count from the slab as it was prepared, unless they say otherwise.", "definitions": "Energies are electronic ones, in eV, with no zero-point term. A binding energy, a top and a reaction energy count from the surface and the molecule apart, and are negative where they lie lower. A reaction's top is its highest saddle, or what stands in for one, and its products may lie higher still. Its barrier is that top above the whole molecule's bound state, as it's given. No barrier was searched between that state and the gas or a path's start, so the desorption barrier is taken as the binding's size. A reaction's values are those of the site where its path was followed, and its product may lie lower at another. A table of the fastest reaction's rates takes each method's own fastest at each temperature. But on a layer each reaction's way in from the gas was followed too, and gives the top where it's the harder step. A layer's loss counts from the intact layer, with any co-reactant apart. It's that of one of the better-held molecules, so a weaker one may go sooner, and the last ones later. A method that has no value for it is given r²SCAN+rVV10's in the fates. Those and the uptakes are a freshly dosed layer's, before any co-reactant. A star marks what is bound to the surface, and ·H a molecule or ligand that has taken up a hydrogen.", "rates": {"about": "Rates are by transition-state theory, from each named method's energies on r²SCAN+rVV10's structures, with a value for each temperature. The spread is the range of the methods' logarithms. rev-vdW-DF2 and optB88-vdW are close kin, so their agreement shows little. Gases are ideal, with their translation, rigid rotation, symmetry number and spin. Calculated vibrations are r²SCAN+rVV10's harmonic ones, of the whole molecule and of the surface's light atoms that it engages. A small imaginary one counts as real, and any under 50 cm⁻¹ is raised to that. Estimated vibrations come from a rule of ours, which turns a gas's rigid motions into soft vibrations and is fitted to calculated ones, so their prefactors are only typical ones. On 919 calculated states, most of them outside that fit, it misses the free energy's thermal part by 12% on average (about 13-fold in a rate at 280 °C), and by far more with bulky ligands, so it's shifted to match a like calculated state where there is one. For a bulky precursor that is bonded or reacting on an insulator's layer, that shift instead comes from fits of ours to how tightly its structure is held, made on about 4,000 calculated states. With each face left out in turn, they miss those states' thermal part by 5% on average (about threefold in a rate at 250 °C). They're less sure in the most crowded states, and at a top that is no saddle. On a conductor's layer the same fits are used, and are less sure, since they were made on insulators. They're corrected there by half of their mean miss on the clean face, for that precursor or else for others. Every site is taken to cover 0.2 nm², to match the calculated one, to ignore its neighbours and to trap each molecule that strikes it while it's empty. Desorption follows from that by detailed balance. “At once” marks a constant over kT/h, about 10¹³ s⁻¹, where this theory fails and no spread is given. A reaction's rate is how fast an unreacted site is converted for good, if that were its only reaction. A product can fall back until its by-product leaves, or until a further step uses it up, which is assumed to take a second. Only the time that a site spends unreacted is counted, so a rate can exceed that step's. A layer's group that leaves as a molecule counts as lost only once it's in the gas. An H atom that splits off an arriving molecule on a metal is assumed not to return. The rate includes the wait for a molecule, so it can't exceed the collisions, and methods that all reach that limit may still differ on the barrier. Tunnelling, other conformers and a weakly bound molecule's free gliding are left out, so the spread isn't the whole error. These are single steps on an ideal face, and not rates of growth.", "celsius": [150, 250, 350], "pressures_Pa": {"precursor": 10, "inhibitor": 100, "co-reactant": 100}}, "surfaces": {"TiN(100)": {"is": "bare TiN(100)", "work_function_eV": {"r²SCAN+rVV10": 2.79}}, "Si₃N₄": {"is": "amorphous Si₃N₄ with 4.3 NH₂ and 4.3 NH per nm²", "note": "This is one patch of 1.2 nm² of one glass, whose sites differ from each other and from other patches'. Its top has tetrahedra that share an edge, which may be unusually reactive.", "slab's_band_edges_from_the_vacuum_eV": {"r²SCAN+rVV10": {"highest_filled": -4.53, "lowest_empty": -0.76}, "HSE06-D3(BJ)": {"highest_filled": -5.15, "lowest_empty": -0.75}}}}, "precursor_on_the_clean_surfaces": {"Si₃N₄": {"cell": "1.16 nm², 105 atoms before the gas, 1×1 k-points and 540 eV", "whole_molecule": {"held_by": "no bond or hydrogen bond, going by distances", "shortest_distances_Å": {"its H to the face's Si": 2.97}, "bader_charge_of_the_bound_molecule_e": -0.03, "binding_energy_eV": {"r²SCAN+rVV10": -0.8, "rev-vdW-DF2": -0.69, "optB88-vdW": -0.92, "HSE06-D3(BJ)": -0.9, "ωB97M-V": -0.86, "spread": "0.23 eV (29%)"}, "vibrations": "calculated", "desorption": {"log10_prefactor_per_second_at_250_C": 17.8, "log10_rate_constant_per_second": {"r²SCAN+rVV10": [9.5, 11.1, 12.2], "rev-vdW-DF2": [10.8, 12.2, 13.0], "optB88-vdW": [8.1, 10.0, 11.2], "HSE06-D3(BJ)": [8.3, 10.1, 11.3], "ωB97M-V": [8.7, 10.5, 11.6], "spread": [2.7, 2.2, 1.8]}}}, "fastest_reaction_by_r²SCAN+rVV10_at_250_C": {"equation": "Ru(chd)(CO)₃ → Ru(chd)(CO)₂* + CO", "sort": "loss of its CO to the gas", "lengths_at_its_top_Å": {"Ru–C, parting": 2.69, "Ru–N, forming": 2.78}, "reaction_energy_with_the_by_product_in_the_gas_eV": {"r²SCAN+rVV10": 0.45, "rev-vdW-DF2": 0.5, "optB88-vdW": 0.3, "HSE06-D3(BJ)": 0.29, "ωB97M-V": 0.18, "spread": "0.32 eV (71%)"}, "desorption_barrier_of_the_by_product_eV": {"r²SCAN+rVV10": 0.2, "rev-vdW-DF2": 0.19, "optB88-vdW": 0.23, "HSE06-D3(BJ)": 0.21, "ωB97M-V": 0.19, "spread": "0.04 eV (20%)"}, "vibrations": "calculated", "log10_prefactor_per_second_at_250_C": 13.2}, "other_reactions": [{"equation": "Ru(chd)(CO)₃ → RuC₉H₈O₃(NH₂)*, with what it took from the face in brackets"}, {"equation": "N–H* + Ru(chd)(CO)₃ → N–Ru(CO)₃(chd·H)*", "notes_on_the_results": {"doubts": ["At 250 °C its product mostly falls back.", "A path with a saddle 1.22 eV lower was passed over, for its poorer product or its other stages."]}}]}}, "inhibitor_on_the_clean_surfaces": {"TiN(100)": {"cell": "1.16 nm², 104 atoms before the gas, 3×3 k-points and 510 eV", "whole_molecule": {"held_by": "1 bond between its N and the face's Ti", "shortest_distances_Å": {"its N to the face's Ti": 2.37}, "bader_charge_of_the_bound_molecule_e": -0.05, "binding_energy_eV": {"r²SCAN+rVV10": -1.35, "rev-vdW-DF2": -1.16, "optB88-vdW": -1.31, "spread": "0.19 eV (14%)"}, "vibrations": "calculated", "desorption": {"log10_prefactor_per_second_at_250_C": 17.6, "log10_rate_constant_per_second": {"r²SCAN+rVV10": [2.8, 5.7, 7.6], "rev-vdW-DF2": [5.0, 7.5, 9.1], "optB88-vdW": [3.2, 6.0, 7.9], "spread": [2.2, 1.8, 1.5]}}}, "fastest_reaction_by_r²SCAN+rVV10_at_250_C": {"equation": "aniline → NHPh* + H*, by N–H scission, with the H going to the face's N", "doubts": ["Some of these results are doubtful; see the notes after them."], "sort": "scission of its N–H bond at the face's N", "lengths_at_its_top_Å": {"N–H, parting": 1.37, "H–N, forming": 1.25}, "bader_charge_of_the_gas's_atoms_at_its_end_e": -0.31, "vibrations": "calculated and estimated", "log10_prefactor_per_second_at_250_C": 12.7, "notes_on_the_results": {"doubts": ["By r²SCAN+rVV10 at 250 °C its H could return within a second, so its rate holds only if that H is carried off."]}}, "other_reactions": [{"equation": "aniline → C₆H₆N* + H*, by C–H scission, on the face's metal atoms", "doubts": ["Some of these results are doubtful; see the notes after them."], "notes_on_the_results": {"doubts": ["Its reaction energy is that of a lower form of the product, to which no way was calculated."]}}, {"equation": "aniline → C₆H₆N* + H*, by C–H scission, with the H going to the face's N", "notes_on_the_results": {"doubts": ["At 250 °C its product mostly falls back."]}}]}, "Si₃N₄": {"cell": "1.16 nm², 105 atoms before the gas, 1×1 k-points and 510 eV", "whole_molecule": {"held_by": "1 hydrogen bond between its H and the face's N", "shortest_distances_Å": {"its H to the face's N": 2.11}, "bader_charge_of_the_bound_molecule_e": -0.02, "binding_energy_eV": {"r²SCAN+rVV10": -0.89, "rev-vdW-DF2": -0.82, "optB88-vdW": -0.97, "HSE06-D3(BJ)": -0.98, "ωB97M-V": -0.91, "spread": "0.16 eV (18%)"}, "vibrations": "calculated", "desorption": {"log10_prefactor_per_second_at_250_C": 17.1, "log10_rate_constant_per_second": {"r²SCAN+rVV10": [7.8, 9.6, 10.8], "rev-vdW-DF2": [8.7, 10.3, 11.4], "optB88-vdW": [6.8, 8.8, 10.1], "HSE06-D3(BJ)": [6.8, 8.8, 10.1], "ωB97M-V": [7.6, 9.4, 10.7], "spread": [1.9, 1.5, 1.3]}}}, "fastest_reaction_by_r²SCAN+rVV10_at_250_C": {"equation": "aniline → NHPh* + H*, by N–H scission, opening one of the face's Si–N bonds", "sort": "scission of its N–H bond", "lengths_at_its_top_Å": {"N–H, parting": 1.36, "N–Si, parting": 1.89, "H–N, forming": 1.26, "N–Si, forming": 2.05}, "bader_charge_of_the_gas's_atoms_at_its_end_e": -0.46, "vibrations": "calculated", "log10_prefactor_per_second_at_250_C": 11.9}, "other_reactions": [{"equation": "NH₂* + aniline → NHPh* + NH₃", "r²SCAN+rVV10": {"reaction_energy_with_the_by_product_in_the_gas_eV": -0.27}}]}}, "inhibitor_layers": {"TiN(100)": {"form": "a layer of C₆H₆N from aniline, held by N–Ti bonds (aniline → C₆H₆N* + ½ H₂)", "doubts": ["Some of these results are doubtful; see the notes after them."], "molecules_in_the_cell": 8, "height_Å": 6.5, "bonds_to_the_face": {"N–Ti": {"for_each_molecule": 1.0, "mean_Å": 1.97}}, "share_of_the_face_hidden_from_above": 0.92, "widest_opening_from_above_Å": 0.9, "widest_opening_with_one_missing_Å": 2.0, "energy_of_adding_the_first_eV": {"r²SCAN+rVV10": -1.27, "rev-vdW-DF2": -0.99, "optB88-vdW": -1.19, "spread": "0.28 eV (22%)"}, "loss_by_H₂": {"equation": "C₆H₆N* + H₂ → aniline + H*", "note": "In r²SCAN+rVV10 its top is crossed far faster than this, and the rate is set by the escape of what leaves.", "reaction_energy_with_the_by_product_adsorbed_eV": {"r²SCAN+rVV10": -0.02, "rev-vdW-DF2": 0.06, "optB88-vdW": 0.09, "spread": "0.11 eV"}, "reaction_energy_with_the_by_product_in_the_gas_eV": {"r²SCAN+rVV10": 1.66, "rev-vdW-DF2": 1.6, "optB88-vdW": 1.86, "spread": "0.26 eV (16%)"}, "vibrations": "calculated", "log10_rate_per_molecule_per_second": {"r²SCAN+rVV10": [-11.3, -7.4, -4.8], "rev-vdW-DF2": [-10.7, -6.9], "optB88-vdW": [-13.8, -9.4, -6.5]}}, "notes_on_the_results": {"doubts": ["The program warned of the cell with 4 molecules (density in vacuum).", "The program warned of the cell with 5 molecules (density in vacuum).", "The program warned of the cell with 6 molecules (density in vacuum).", "The program warned of the cell with 7 molecules (density in vacuum).", "The program warned of the cell with 8 molecules (density in vacuum).", "The program warned of the cell with 9 molecules (density in vacuum).", "The program warned of the layer with a hole (density in vacuum)."]}}, "Si₃N₄": {"no_layer": "No layer was built, since by r²SCAN+rVV10 the whole molecule leaves within a second even at 100 °C, and no reaction that was found would leave a lasting product within an hour at 1 kPa and up to 400 °C."}}, "precursor_on_a_full_layer": {"TiN(100)": {"not_searched": ["The clean face's reaction Ru(chd)(CO)₃ → C₉H₇O₃Ru* + H*, by C–H scission, with the H going to the face's N wasn't searched here.", "The clean face's reaction Ru(chd)(CO)₃ → RuC₉H₈O₃*, with new covalent bonds wasn't searched here."], "whole_molecule": {"held_by": "no bond or hydrogen bond, going by distances", "shortest_distances_Å": {"its C to an inhibitor's H": 2.62}, "bader_charge_of_the_bound_molecule_e": -0.02, "binding_energy_eV": {"r²SCAN+rVV10": -0.51, "rev-vdW-DF2": -0.42, "optB88-vdW": -0.62, "spread": "0.20 eV (39%)"}, "vibrations": "estimated", "desorption": {"log10_rate_constant_per_second": {"r²SCAN+rVV10": ["at once", "at once", "at once"], "rev-vdW-DF2": ["at once", "at once", "at once"], "optB88-vdW": [12.0, "at once", "at once"]}}}}}, "comparison": {"about": "These are calculated steps on ideal slabs, and no forecast of whether or where a film grows, even where the methods agree. A rule that we built on such steps called 22 of 50 published cases of selective deposition rightly (44%), where always saying “no selectivity” gets 25. What follows comes from the same states as the rates above. The precursor's uptake is how often an empty site gains it for at least a second. Where the bound molecule stays that long, every collision is assumed to count, less any that a calculated saddle before that state turns back. Otherwise it's the collisions times the chance of its likeliest reaction that leaves its central atom there. It has a range where a product can fall back or carry that atom off, or where the whole molecule, if it ignored its neighbours, would fill most sites but leaves within a second, as the further step that uses that state up takes a second or no time. Where r²SCAN+rVV10 has a by-product leave within that second, its calculated exit is the further step, and gives no range. By our own criterion the inhibitor stays where a lone molecule takes the layer's form within 100 s at 100 Pa, and then can't return to the gas within a second. A form that loses an H to a metal, or an acidic one to a bare metallic nitride's N or a metal's adsorbed O (whose hop to the metal is assumed), stays instead unless it's over 0.2 eV uphill in free energy, with that H adsorbed or gone as H₂ at 0.1 Pa, and always where we lack the H's energy. The layer is then taken to be complete, unless heat removes one of its molecules, or takes one over the top of a scission on a metal (other than a β hydrogen's), within a second, which may only thin it, and the precursor then has no rate. Nor has it where a form that wouldn't last crosses such a top, or loses one of two fragments other than H, sooner than it returns to the gas. Otherwise, where no form stays the surface is taken to be clean, though a few molecules may still break there, and where only another form does, whose layer wasn't calculated, the precursor has no rate. A layer is full by our own cut-off on what a further molecule gains, and a missing molecule's site is as it was before the inhibitor came. Further bonds, cross-links and reactions of a molecule's leftover ligands are left out, and only a few sorts of loss were searched. A form that has given off a by-product is assumed not to return, though on a hydroxylated oxide it might, by taking a neighbouring OH's proton.", "the_inhibitor's_fate": {"TiN(100)": {"note": "These leave out its decomposition, which has no calculated rate.", "r²SCAN+rVV10": ["stays unless it decomposes", "stays unless it decomposes", "stays unless it decomposes"], "rev-vdW-DF2": ["stays unless it decomposes", "stays unless it decomposes", "stays unless it decomposes"], "optB88-vdW": ["stays unless it decomposes", "stays unless it decomposes", "stays unless it decomposes"]}, "Si₃N₄": {"r²SCAN+rVV10": ["reacts too slowly to stay", "reacts too slowly to stay", "reacts too slowly to stay"], "rev-vdW-DF2": ["reacts too slowly to stay", "reacts too slowly to stay", "reacts too slowly to stay"], "optB88-vdW": ["reacts too slowly to stay", "reacts too slowly to stay", "reacts too slowly to stay"], "HSE06-D3(BJ)": ["reacts too slowly to stay", "reacts too slowly to stay", "reacts too slowly to stay"], "ωB97M-V": ["reacts too slowly to stay", "reacts too slowly to stay", "reacts too slowly to stay"]}}, "log10_of_the_precursor's_uptake_on_TiN(100)_over_that_on_Si₃N₄": {"without the inhibitor": {"r²SCAN+rVV10": [14.9, "11.8 to 13.5", "9.8 to 11.9"], "rev-vdW-DF2": ["9.7 to 14.7", "7.6 to 11.5", "6.2 to 9.3"], "optB88-vdW": ["10.3 to 13.2", "8.1 to 11.3", "6.6 to 9.5"], "spread": [5.2, 4.2]}}, "at_250_C": {"the inhibitor": "By r²SCAN+rVV10, on TiN(100) the inhibitor stays unless it decomposes, and on Si₃N₄ it reacts too slowly to stay. On TiN(100) the layer's form lasts only if the H that it loses is carried off. On TiN(100) no rate is given for the layer's loss by heat.", "without the inhibitor": "By r²SCAN+rVV10, on TiN(100) the precursor is taken up by reacting (Ru(chd)(CO)₃ → C₉H₇O₃Ru* + H*, by C–H scission, on the face's metal atoms), at about 10^2 s⁻¹, or at about 10^4 s⁻¹ if the product of another path (Ru(chd)(CO)₃ → Ru(chd)(CO)₂* + CO*), which can fall back, is used up at once. On TiN(100) part of that reaction's way has no calculated top, so the rate may be too high. On TiN(100) that holds only if the H that it loses doesn't return. On Si₃N₄ the precursor is taken up by reacting (Ru(chd)(CO)₃ → Ru(chd)(CO)₂* + CO), at about 10^-9 s⁻¹. Its calculated uptake is at least tenfold faster on TiN(100) by all 3 methods."}}, "run_times": {"about": "Measured hours of all the calculations that this pair draws on, most of which other records share. A card is a GPU.", "programs": ["dft", "dft", "PET-MAD-S 1.6.0", "simple-dftd3 1.7"], "r²SCAN+rVV10": {"core_hours": 2210.69, "card_hours": 1.07}, "rev-vdW-DF2": {"core_hours": 207.07}, "optB88-vdW": {"core_hours": 237.28}, "HSE06-D3(BJ)": {"core_hours": 0.14, "card_hours": 0.11}, "ωB97M-V": {"core_hours": 0.35, "card_hours": 0.18}, "searches, and other runs": {"core_hours": 814.89, "card_hours": 0.29}}}